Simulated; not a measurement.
{"formula": "SrAg3Ni4O12", "space_group": "Im-3", "property": "optical response and colour of a metal", "method": {"name": "r²SCAN+U (U = 2.4 eV on Ni)", "program": "dft", "known_error": "In our tests on 21 metals, its reflectance near 633 nm missed the measured one by 4 percentage points in the median, but by 19 to 28 in copper, TiN and AuAl₂, and in an earlier test by 38 in VN."}, "notes": ["The spectrum is that of independent particles, without local fields or spin–orbit coupling. The free electrons' damping isn't calculated, but taken as 0.1 eV. The transitions between bands are smeared by 0.1 eV, and their lifetimes, which would smooth peaks and dips, are left out.", "A reflectance is a flat surface's at normal incidence, and the colour is that of its mirror reflection in daylight. They and ε are means over polarisations. The film is free-standing and has that mean ε, and the sunlight is AM1.5G. The sphere is far smaller than the wavelength, and a value for a range is a mean over photon energy. The dip is the lowest clear local minimum from 390 to 750 nm, and its place is only rough.", "These are the figures of the magnetic order that is given, and can change much with that order. The plasma energy and colour can be far off if the moments are false.", "The lowest plasmon is taken as the first energy at which ε₁ rises through zero with an ε₂ under 2, or under 5 if that zero is sharp.", "The remaining notes are on the crystal's structure and ground state.", "r²SCAN+U can choose the wrong magnetic order, or give one to a crystal that really has none."], "caution": "The crystal's structure or ground state is in some doubt; see the notes after the results.", "values": {"unscreened_plasma_energy_of_free_electrons_eV": 2.45, "lowest_plasmon_eV": null, "interband_onset_eV": null, "reflectance_percent": {"450 nm": 33, "550 nm": 32, "633 nm": 28, "650 nm": 27}, "permittivity_at_633_nm": {"ε1": 5.5, "ε2": 6.3}, "dip_in_reflectance": {"wavelength_nm": 690, "reflectance_percent": 24}, "interband_ε2": {"0.5 eV": 29, "0.75 eV": 19, "1 eV": 14, "1.25 eV": 9.7, "1.5 eV": 8.2, "2 eV": 6.6, "3 eV": 6.2, "5 eV": 2.9}, "colour_CIELAB": {"L*": 63, "a*": -4, "b*": -1, "C*": 4}, "sunlight_absorbed_by_an_opaque_piece_percent": 61, "daylight_through_a_10_nm_film_percent": 47, "absorption_of_a_small_sphere_in_water_um2_per_um3": {"400 to 700 nm": 17, "700 to 1350 nm": 13}, "mean_interband_ε2_from_800_to_2500_nm": 15}, "structure": {"cell": {"a": 7.407}, "sites": [["Ag", "6b", 0, 0.5, 0.5], ["Sr", "2a", 0, 0, 0], ["Ni", "8c", 0.25, 0.25, 0.25], ["O", "24g", 0, 0.1856, 0.3025]], "relaxed_in": "r²SCAN+U (U = 2.4 eV on Ni)", "starting_structure": "a calculated one from the Open Quantum Materials Database"}, "ground_state": {"method": "r²SCAN+U", "program": "dft", "energy_above_hull_meV_per_atom": 54, "magnetic_order": "ferromagnetic"}, "notes_on_the_results": {"notes": ["The mean ε₁ first rises through zero at 1.29 eV, but with an ε₂ of 9.9 that is too damped to count as a plasmon. The mean ε has no plasmon up to 24 eV.", "Up to 8 eV, the mean ε₂ of the transitions between bands has local peaks of 8.6 at 2.5 eV and 11 at 3.6 eV. It is already over 1 at 0.3 eV, the lowest energy that is looked at, so no onset is given.", "Between 0.5 and 5 eV, a small sphere of it in water absorbs with its most prominent peak at 4.78 eV, where its cross-section for each volume is 109 μm² per μm³ and ε is −1.5 + 3.4i. The sphere's plasmon needs ε₁ near −3.5 and a small ε₂.", "The remaining notes are on the crystal's structure and ground state.", "The crystal comes out as a metal with its U, which suits insulators: a U favours moments, and an order of charges or orbitals that would open a gap can be missed."]}, "run_times": {"this_property": ["r²SCAN+U single point with independent-particle optics (20 atoms, 8×8×8 k-mesh, 203 bands, k·p interpolation between the k-points, spin-polarised): 1.9 min on 16 vCPUs (Intel Xeon)."]}}